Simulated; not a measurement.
{"formula": "LaCuGa", "space_group": "P6_3/mmc", "property": "electric field gradients and quadrupole couplings", "method": {"name": "r²SCAN", "program": "dft", "known_error": "In our tests on 74 crystals, none a known magnet or with a U, 83 quadrupole couplings lay typically 10% from the measured ones, but small ones can be far off, and in four salts with nearly degenerate d orbitals Fe's Mössbauer splittings were mostly 1.6 to 3 times too large."}, "notes": ["The gradients are for atoms at rest. Vzz is the tensor's principal value of largest size. A coupling is the size of eQVzz/h, for the isotope's tabulated quadrupole moment Q (Stone, IAEA, INDC(NDS)-0833, 2021).", "The gradients are those of the magnetic state, whose order, uneven filling of the orbitals or slight distortion can give a site a gradient or an asymmetry that the structure's symmetry forbids. Where it makes a site's atoms differ, the largest is given. An NQR line leaves out the hyperfine field of that order, which would split it."], "caution": "Some of these results are doubtful; see the notes after them.", "values": {"sites": {"La": {"Vzz_1e21_V_per_m2": -5.9, "asymmetry": 0.0, "isotope": "139La", "quadrupole_coupling_size_MHz": 29.4, "highest_NQR_line_MHz": 6.29}, "Cu": {"Vzz_1e21_V_per_m2": 7.7, "asymmetry": 0.0, "Vzz_axis": "along c", "isotope": "63Cu", "quadrupole_coupling_size_MHz": 41.0, "highest_NQR_line_MHz": 20.5}, "Ga": {"Vzz_1e21_V_per_m2": 7.11, "asymmetry": 0.0, "isotope": "69Ga", "quadrupole_coupling_size_MHz": 29.4, "highest_NQR_line_MHz": 14.7}}}, "structure": {"cell": {"a": 4.377, "c": 8.11}, "sites": [["La", "2a", 0, 0, 0], ["Cu", "2c", "1/3", "2/3", 0.25], ["Ga", "2d", "1/3", "2/3", 0.75]], "relaxed_in": "r²SCAN", "starting_structure": "a calculated one from the Open Quantum Materials Database"}, "ground_state": {"method": "r²SCAN", "program": "dft", "energy_above_hull_meV_per_atom": 34, "magnetic_order": "ferromagnetic"}, "notes_on_the_results": {"notes": ["By Löwdin's projections, Cu's d orbitals hold 9.69 electrons, and dxy + dx²−y² − (dxz + dyz)/2 − dz² is −0.04, with z along the axis of Vzz. These counts move charge from anions to cations, so they compare only between sites with like neighbours, and to about 0.03 electron. A positive imbalance makes Vzz more positive, but uneven p orbitals, which aren't counted, often outweigh it.", "At La and Ga, a coarser mesh of k-points may change the gradient by up to a quarter, or by 0.04 × 10²¹ V/m² where it is small.", "The remaining notes are on the crystal's structure and ground state.", "Another structure of this formula, one built by analogy with a form of DyCuGa, in space group C2/m, lies 5 meV per atom below the crystal.", "DFT often gives a metal weak moments that the real one lacks, so this one's may not be real."]}, "run_times": {"this_property": ["r²SCAN single point with electric field gradients, 2 runs (6 atoms, spin-polarised): 43 s (1,800 k-points) and 73 s (3,610 k-points) on 16 vCPUs (Intel Xeon).", "r²SCAN single point (6 atoms, 726 k-points, spin-polarised): 97 s on 4 vCPUs (Intel Xeon).", "Together these used 37 vCPU-minutes."]}}